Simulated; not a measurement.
{"formula": "Ag3In(IO3)6", "space_group": "P-1", "property": "band gap", "method": {"name": "HSE06, without phonons or spin–orbit coupling, but for the values that name the coupling", "program": "dft", "known_error": "In our tests on 80 compounds of Cu or Ag, HSE06 missed the measured gap by 0.35 eV on average, and was usually too narrow."}, "notes": ["The change that spin–orbit coupling makes to the gap is from HSE06 made self-consistent with it.", "HSE06's band edges weren't searched for again with the coupling, so its gap with that may really be narrower.", "Coordinates of k are in the reciprocal axes of the conventional cell."], "caution": "The crystal's structure or ground state is in some doubt; see the notes after the results.", "values": {"band_gap_eV": 3.7, "gap_type": "direct", "valence_top_at": "zone-boundary point k = (0, 0.5, 0)", "conduction_bottom_at": "zone-boundary point k = (0, 0.5, 0)", "least_direct_gap_eV": 3.7, "band_gap_with_spin_orbit_eV": 3.6, "least_direct_gap_with_spin_orbit_eV": 3.6}, "structure": {"cell": {"a": 8.087, "b": 10.443, "c": 11.128, "alpha": 74.99, "beta": 89.75, "gamma": 75.46}, "sites": [["Ag", "1a", 0, 0, 0], ["Ag", "1f", 0.5, 0, 0.5], ["Ag", "2i", 0.0732, 0.6112, 0.0926], ["Ag", "2i", 0.3851, 0.4003, 0.3754], ["In", "1b", 0, 0, 0.5], ["In", "1d", 0.5, 0, 0], ["I", "2i", 0.04, 0.6173, 0.6028], ["I", "2i", 0.1718, 0.2002, 0.1621], ["I", "2i", 0.2337, 0.807, 0.281], ["I", "2i", 0.2662, 0.196, 0.6888], ["I", "2i", 0.3246, 0.8112, 0.7521], ["I", "2i", 0.472, 0.3799, 0.9196], ["O", "2i", 0.0443, 0.785, 0.8945], ["O", "2i", 0.0453, 0.8231, 0.1826], ["O", "2i", 0.0397, 0.1969, 0.4234], ["O", "2i", 0.0541, 0.4186, 0.2469], ["O", "2i", 0.1418, 0.3931, 0.4895], ["O", "2i", 0.1431, 0.9549, 0.3442], ["O", "2i", 0.2128, 0.6673, 0.4099], ["O", "2i", 0.2064, 0.3393, 0.0362], ["O", "2i", 0.2363, 0.9553, 0.6088], ["O", "2i", 0.2709, 0.0541, 0.0958], ["O", "2i", 0.2746, 0.3376, 0.7512], ["O", "2i", 0.3142, 0.6687, 0.6896], ["O", "2i", 0.3472, 0.0486, 0.8266], ["O", "2i", 0.3592, 0.5897, 0.1857], ["O", "2i", 0.4218, 0.618, 0.9341], ["O", "2i", 0.4422, 0.8074, 0.0421], ["O", "2i", 0.4586, 0.1819, 0.6025], ["O", "2i", 0.4556, 0.1924, 0.285]], "relaxed_in": "r²SCAN", "starting_structure": "a measured one from the Crystallography Open Database"}, "ground_state": {"method": "r²SCAN", "program": "dft", "energy_above_hull_meV_per_atom": 5, "band_gap_eV": 2.58, "band_gap_with_spin_orbit_eV": 2.48, "magnetic_order": "none"}, "notes_on_the_results": {"notes": ["The remaining notes are on the crystal's structure and ground state.", "The ground state's band edges weren't searched for again with spin–orbit coupling, so its gap with that may be too wide."]}, "run_times": {"this_property": ["HSE06 single point with band energies, 2 runs (56 atoms): 32 s (6 k-points, bands at 1 k-point) and 1.8 min (8 k-points, bands at 4 k-points) on 32 vCPUs (AMD EPYC).", "HSE06+SOC single point with band energies (56 atoms, 6 k-points, bands at 1 k-point): 2.6 min on 32 vCPUs (AMD EPYC).", "Together these used 2.6 vCPU-hours."]}}